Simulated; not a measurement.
{"formula": "Pb3Ho2Sn3S12", "space_group": "Pmc2_1", "property": "band gap under pressure", "method": {"name": "r²SCAN, from cells of slightly less and more volume with the shape and atoms relaxed, at 0 K", "program": "our DFT code", "known_error": "In our tests of r²SCAN on nine mostly stiff crystals without moments, the gap's dE/d ln V was on average 1.0 eV from the measured one and its dE/dP 7 meV per GPa, though a soft crystal's error per GPa can be many times that; none of those tests used our PAW files with 4f in the core."}, "notes": ["The slopes leave out spin–orbit coupling, which can change them.", "The remaining notes are on the crystal's structure and ground state.", "Ho is calculated as trivalent, with its 4f electrons held in the core, so their moment and levels are left out. Its PAW file is pslibrary's, regenerated with an added f projector that was set by agreement with VASP.", "The ground state's values with spin–orbit coupling are our DFT code's without it, plus the changes that VASP finds in r²SCAN, since our DFT code can't add it with our PAW files that hold 4f electrons in the core."], "caution": "Some of these results are doubtful; see the notes after them.", "values": {"gap_slope_with_pressure_meV_per_GPa": null, "gap_slope_with_log_volume_eV": null, "least_direct_gap_slope_with_log_volume_eV": null, "hydrostatic_bulk_modulus_GPa": 55.7}, "structure": {"cell": {"a": 3.909, "b": 20.335, "c": 11.601}, "sites": [["Pb", "2a", 0, 0.0839, 0], ["Pb", "2a", 0, 0.2621, 0.1929], ["Pb", "2a", 0, 0.378, 0.5593], ["Ho", "2a", 0, 0.1069, 0.6182], ["Ho", "2a", 0, 0.4117, 0.933], ["Sn", "2b", 0.5, 0.0899, 0.3117], ["Sn", "2b", 0.5, 0.2495, 0.792], ["Sn", "2b", 0.5, 0.4294, 0.2814], ["S", "2a", 0, 0.0184, 0.2286], ["S", "2a", 0, 0.1597, 0.393], ["S", "2a", 0, 0.2434, 0.6406], ["S", "2a", 0, 0.2612, 0.936], ["S", "2a", 0, 0.4961, 0.2277], ["S", "2b", 0.5, 0.033, 0.5057], ["S", "2b", 0.5, 0.1252, 0.783], ["S", "2b", 0.5, 0.1585, 0.1302], ["S", "2b", 0.5, 0.3255, 0.3868], ["S", "2b", 0.5, 0.3634, 0.0938], ["S", "2b", 0.5, 0.3726, 0.7713], ["S", "2b", 0.5, 0.4915, 0.4709]], "relaxed_in": "r²SCAN", "starting_structure": "a calculated one from the Materials Project"}, "ground_state": {"method": "r²SCAN", "program": "our DFT code", "energy_above_hull_meV_per_atom": 8, "band_gap_eV": 1.0, "band_gap_with_spin_orbit_eV": 0.97, "magnetic_order_without_4f_moments": "none"}, "notes_on_the_results": {"notes": ["With 2% less and more volume (steps of 0.02 in ln V), and the shape and atoms relaxed, the pressure changes by +1.21 and −1.02 GPa, which is a bulk modulus of 55.7 GPa. Each 1% of volume changes a by 0.29%, b by 0.36% and c by 0.35%.", "The r²SCAN gap changes by −7 meV when squeezed and by −33 meV when stretched. Those make no single slope. The squeezed side alone gives a dE/d ln V of 0.33 eV and the stretched side −1.66, and neither counts as a result.", "The least direct gap changes by +5 meV when squeezed and by −34 meV when stretched. Those make no single slope. The squeezed side alone gives a dE/d ln V of −0.27 eV and the stretched side −1.68, and neither counts as a result.", "The remaining notes are on the crystal's structure and ground state.", "Spin–orbit coupling narrows the gap in r²SCAN little, if at all. In our tests on such compounds of Pb, Bi or Po, that gap was typically 20 to 30% narrower than HSE06's, which may itself be too wide."]}, "run_times": {"this_property": ["Our DFT code, r²SCAN relaxation in a fixed cell, 6 runs (40 atoms, 40 k-points): from 48 s (3 steps) to 7.3 min (7 steps) on 16 vCPUs, summing to 19 min.", "Our DFT code, r²SCAN single point with band energies, 3 runs (40 atoms, bands at 24 k-points): from 27 s (10 k-points) to 45 s (24 k-points) on 16 vCPUs (Intel Xeon), summing to 1.7 min.", "Together these used 5.6 vCPU-hours."]}}